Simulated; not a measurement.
{"formula": "Ti3Rh4As4", "space_group": "Pm", "property": "band gap", "method": {"name": "HSE06, without phonons or spin–orbit coupling", "program": "dft", "known_error": "In our tests HSE06 closed several narrow gaps, of up to 0.3 eV, and an optical one of 0.75 eV. A zero can also be false where the real crystal has a lower symmetry."}, "values": {"band_gap_eV": 0.0}, "structure": {"cell": {"a": 6.22, "b": 3.876, "c": 7.331, "beta": 90.28}, "sites": [["Ti", "1a", 0, 0, 0], ["Ti", "1a", 0.4878, 0, 0.8561], ["Ti", "1b", 0.5609, 0.5, 0.4868], ["Rh", "1a", 0.3975, 0, 0.232], ["Rh", "1a", 0.8771, 0, 0.6224], ["Rh", "1b", 0.1994, 0.5, 0.7433], ["Rh", "1b", 0.6831, 0.5, 0.1136], ["As", "1a", 0.2609, 0, 0.5406], ["As", "1a", 0.7917, 0, 0.3022], ["As", "1b", 0.2708, 0.5, 0.0732], ["As", "1b", 0.7897, 0.5, 0.7979]], "relaxed_in": "r²SCAN", "starting_structure": "a calculated one from the Open Quantum Materials Database"}, "ground_state": {"method": "r²SCAN", "program": "dft", "energy_above_hull_meV_per_atom": 123, "band_gap_eV": 0.0, "magnetic_order": "none"}, "run_times": {"this_property": ["HSE06 single point with band energies (11 atoms, 96 k-points, bands at 14 k-points): 82 s on 16 vCPUs (Intel Xeon)."]}}